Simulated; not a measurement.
{"formula": "Sc2Ni6C", "space_group": "Fm-3m", "property": "plasma frequency and Fermi velocity", "method": {"name": "r²SCAN", "program": "The DFT code and BoltzTraP2 26.3.1", "known_error": "In our tests on 28 metals, its plasma frequencies missed the measured ones by 13% in the median and were mostly too high, most of all in the magnets Fe and FeSn, at 1.7 and 2.6 times the measured."}, "notes": ["BoltzTraP2 interpolated the bands from 73 irreducible k-points. The sums over the Fermi surface are at 300 K, without spin–orbit coupling. The plasma frequency is Drude's, unscreened. All electrons are taken to have one mean free path λ, which isn't calculated. Correlations that make electrons heavier are left out."], "structure": {"cell": {"a": 7.491}, "sites": [["Sc", "8c", 0.25, 0.25, 0.25], ["Ni", "24e", 0.2555, 0, 0], ["C", "4a", 0, 0, 0]], "relaxed_in": "r²SCAN", "starting_structure": "a calculated one from the Alexandria database"}, "values": {"plasma_frequency_eV": 2.45, "rms_fermi_velocity_1e5_m_per_s": 1.77, "resistivity_times_mean_free_path_1e-16_ohm_m2": 24.8}, "ground_state": {"method": "r²SCAN", "program": "dft", "energy_above_hull_meV_per_atom": 7, "magnetic_order": "none"}, "notes_on_the_results": {"notes": ["On their own k-mesh, these sums have 0.86 states per eV and atom at the Fermi level."]}, "run_times": {"this_property": ["r²SCAN single point with band energies, 2 runs (9 atoms, 432 k-points): 7 s (bands at 35 k-points) and 11 s (bands at 73 k-points) on 4 vCPUs (AMD EPYC).", "r²SCAN single point with band energies (9 atoms, 432 k-points, bands at 320 k-points): 11 s on 16 vCPUs (AMD EPYC).", "BoltzTraP2, band interpolation and Boltzmann transport, 2 runs (9 atoms, 5 bands): 6 s (35 irreducible k-points) and 6 s (73 irreducible k-points) on 4 vCPUs (AMD EPYC).", "Together these used 4.9 vCPU-minutes."]}}